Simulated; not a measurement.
{"material": "Nb₂Se₃ on AlGaN₂(000-1)", "family": "contacts to nitride semiconductors", "design": {"semiconductor": "AlGaN2", "face": "(000-1)", "contact": "Nb2Se3"}, "name": "Nb₂Se₃ on AlGaN₂(000-1)", "semiconductor": "AlGaN2", "semiconductor_face": "(000-1)", "contact": "Nb2Se3", "contact_structure": "relaxed from COD 2107255", "contact_space_group": "P2_1/m", "spin": "none, so any magnetic order is left out", "terminating_element": null, "segregated_element": null, "method": "Periodic cells of alternating semiconductor and contact, each with two interfaces and its own orientation of the contact, which takes the strain. The learned potential PET-MAD chose each cell's endings and arrangement. Our DFT code then relaxed all but the semiconductor's middle in r²SCAN (PAW, 480 eV). A barrier joins r²SCAN's Fermi level to the bulk's HSE06 band edges through the electrostatic potential in that middle, with spin–orbit coupling in the valence edge. It is the named face's, and the interface energy is the mean of that face's and the opposite one's. The interface energy is against the bulk semiconductor and the strained contact, whose strain energy is the learned potential's, at the chemical potentials given, which are in the middle of any range that is left free, and against the pure element for any added atoms. That with no reservoir has each cell at the potentials that favour it least, of those that the two crystals allow with the difference between the two mixed elements held as given. A relaxation has settled once its forces are under 0.12 eV/Å and the next step promises under 0.03 eV, or once they are under 0.35 eV/Å and two steps have gained under 0.03 eV.", "check_against_measurements": {"summary": "This method failed its comparison with measurements on such contacts. Against published electron barriers of 13 contacts on GaN and AlN, it was 1.16 eV off (root mean square), though studies of n-type and p-type layers differ by more than that among themselves. Within one study, the difference between two contacts was 1.00 eV off, which is worse than the 0.42 eV of predicting none. AlGaN₂, BN, most compounds and interface energies are unchecked. That comparison came before the search was made to favour stoichiometric faces, and a rerun of most of its cases was still worse than predicting none. The calculated gaps of GaN and AlN are 3.15 and 5.61 eV, against a measured 3.43 (Liu et al., MRS Proceedings) and 6.02 (Physical Review B 82, 075208, 2010). So these values are this method's, and aren't known to be a real contact's.", "properties": {}}, "notes": ["with one cell, the barrier is that of the arrangement found, and another search could give a different one", "across this face the ordered alloy is a stack of pure planes, and each face is tried with only three of its four endings, so which parent compound's layer the contact meets, and a surplus of up to a plane, needn't be a preference", "on this polar face the barrier is rough, as the potential's slope in the semiconductor's middle is followed in a straight line to the face", "every interface is clean and at 0 K; the search lets the outer 3 to 4 Å of each crystal mix, which for a reactive metal can take up most or all of the contact, as that may be only 11 Å thick", "the search is short and can miss the lowest arrangement, and the barriers have no image lowering or band bending", "the k-mesh is shifted to leave out the zone's centre, so states at a band's very edge aren't sampled; a negative barrier means that the Fermi level lies in the band, and its size is rough", "VASP supplied the band edges' small steps from the k-mesh to the true extrema, and the spin–orbit shift", "the two mixed elements' chemical potentials differ as the energies of formation of AlN and GaN do, or as nearly as the contact allows", "in choosing the cells, any more or less N than a stoichiometric face has was priced at whichever end of the semiconductor's range of chemical potentials favours it least", "AlGaN₂ is an ordered crystal, which stands for the alloy with equal parts", "the search could add or remove outer atoms, so the element that meets the contact needn't be the one that usually ends this face"], "electron_barrier_eV": 2.93, "hole_barrier_eV": 1.26, "hse06_band_gap_eV": 4.18, "interface_energy_J_per_m2": 1.55, "interface_energy_with_no_reservoir_J_per_m2": 1.62, "values_are": "means over the cells", "cells_without_a_result": 0, "barrier_standard_error_eV": 0.27, "barrier_standard_error_is": "from the 0.27 eV by which such a contact's cells usually scatter", "chemical_potentials_against_the_elements_eV": {"Al": -2.6, "Ga": -0.65, "N": -0.65, "Nb": -1.25, "Se": -0.83}, "cells": [{"contact_face": "(001)", "contact_strains_percent": [4.7, -4.7], "area_angstrom2": 68.5, "formula": "Al39Ga32N72Nb20Se30", "electron_barrier_eV": 2.93, "hole_barrier_eV": 1.26, "interface_energy_J_per_m2": 1.55, "rough_electron_barrier_at_the_opposite_face_eV": -0.01, "k_mesh": [4, 4, 1], "largest_force_eV_per_angstrom": 0.17, "relaxation_settled": true, "thickest_mixed_layer_angstrom": 0.5, "contact_atoms": 50, "contact_atoms_over_3.6_angstrom_from_the_semiconductors": 36, "structure_from_the_learned_potential": {"lattice_angstrom": [[6.291, 0.0, 0.0], [0.0, 10.896, 0.0], [2.005, -3.356, 38.648]], "species": ["Se", "Se", "Se", "Nb", "Nb", "Nb", "Nb", "Nb", "Nb", "Se", "Se", "Se", "Se", "Se", "Se", "Al", "Al", "Al", "Al", "Al", "Al", "N", "N", "N", "N", "N", "N", "N", "N", "Al", "Al", "Ga", "Ga", "Ga", "Ga", "Ga", "Ga", "Ga", "Ga", "N", "N", "N", "N", "N", "N", "N", "N", "Al", "Al", "Al", "Al", "Al", "Al", "Al", "Al", "N", "N", "N", "N", "N", "N", "N", "N", "Ga", "Ga", "Ga", "Ga", "Ga", "Ga", "Ga", "Ga", "N", "N", "N", "N", "N", "N", "N", "N", "Al", "Al", "Al", "Al", "Al", "Al", "Al", "Al", "N", "N", "N", "N", "N", "N", "N", "N", "Ga", "Ga", "Ga", "Ga", "Ga", "Ga", "Ga", "Ga", "N", "N", "N", "N", "N", "N", "N", "N", "Al", "Al", "Al", "Al", "Al", "Al", "Al", "Al", "N", "N", "N", "N", "N", "N", "N", "N", "Ga", "Ga", "Ga", "Ga", "Ga", "Ga", "Ga", "N", "Ga", "N", "N", "N", "N", "N", "N", "N", "Al", "Al", "Al", "Al", "Al", "Al", "Al", "N", "N", "N", "N", "N", "N", "N", "N", "Nb", "Nb", "Se", "Se", "Se", "Se", "Se", "Se", "Nb", "Nb", "Nb", "Nb", "Nb", "Nb", "Se", "Se", "Se", "Se", "Se", "Se", "Nb", "Nb", "Nb", "Se", "Se", "Se", "Se", "Se", "Se", "Nb", "Nb", "Nb", "Se", "Se", "Se"], "cartesian_positions_angstrom": [[4.264, 5.462, -15.804], [4.158, 1.793, -15.896], [4.137, 9.104, -15.898], [0.393, 9.084, -14.504], [0.409, 1.837, -14.464], [2.735, 3.652, -14.41], [2.721, 7.261, -14.375], [0.384, 5.462, -14.346], [2.74, 0.008, -14.312], [5.138, 3.532, -12.94], [5.177, 7.423, -12.94], [5.376, 10.873, -12.946], [2.283, 5.417, -12.624], [2.155, 1.925, -12.621], [2.038, 9.022, -12.618], [4.758, 2.801, -10.548], [6.198, -0.015, -10.545], [4.774, 8.107, -10.532], [1.615, 2.657, -10.354], [3.092, 5.445, -10.334], [1.603, 8.238, -10.338], [6.273, 9.086, -9.947], [4.677, 0.974, -9.985], [3.169, 3.623, -9.914], [0.065, 3.639, -9.948], [4.712, 6.304, -9.946], [1.512, 0.82, -9.905], [3.242, 9.07, -9.895], [1.539, 6.418, -9.867], [3.131, 10.886, -10.389], [0.024, 5.452, -10.461], [6.276, 9.089, -7.916], [3.162, 3.62, -7.889], [4.712, 0.933, -7.934], [4.722, 6.345, -7.902], [1.547, 0.869, -7.889], [3.187, 9.076, -7.882], [0.016, 3.633, -7.908], [1.556, 6.376, -7.857], [3.152, 0.005, -7.305], [6.288, 5.44, -7.285], [1.581, 2.703, -7.311], [1.578, 8.203, -7.3], [3.138, 5.447, -7.302], [6.255, 10.894, -7.29], [4.738, 2.731, -7.292], [4.737, 8.15, -7.28], [6.291, 5.444, -5.358], [1.575, 8.183, -5.365], [-0.01, -0.001, -5.364], [1.576, 2.718, -5.372], [3.146, 5.447, -5.366], [4.725, 8.166, -5.357], [3.149, 10.898, -5.369], [4.726, 2.723, -5.364], [4.717, 6.35, -4.83], [0.001, 9.08, -4.829], [4.714, 0.91, -4.83], [0.007, 3.628, -4.834], [1.573, 6.36, -4.841], [3.151, 9.081, -4.837], [1.57, 0.903, -4.841], [3.146, 3.629, -4.84], [4.718, 6.356, -2.846], [0.0, 9.08, -2.846], [4.718, 0.908, -2.846], [0.0, 3.632, -2.846], [1.573, 6.356, -2.846], [3.145, 9.08, -2.846], [1.573, 0.908, -2.846], [3.145, 3.632, -2.846], [6.291, 5.448, -2.178], [1.573, 8.172, -2.178], [0.0, 0.0, -2.178], [1.573, 2.724, -2.178], [3.145, 5.448, -2.178], [4.718, 8.172, -2.178], [3.145, 10.896, -2.178], [4.718, 2.724, -2.178], [6.291, 5.448, -0.286], [1.573, 8.172, -0.286], [0.0, 0.0, -0.286], [1.573, 2.724, -0.286], [3.145, 5.448, -0.286], [4.718, 8.172, -0.286], [3.145, 10.896, -0.286], [4.718, 2.724, -0.286], [4.718, 6.356, 0.286], [0.0, 9.08, 0.286], [4.718, 0.908, 0.286], [0.0, 3.632, 0.286], [1.573, 6.356, 0.286], [3.145, 9.08, 0.286], [1.573, 0.908, 0.286], [3.145, 3.632, 0.286], [4.718, 6.356, 2.252], [0.0, 9.08, 2.252], [4.718, 0.908, 2.252], [0.0, 3.632, 2.252], [1.573, 6.356, 2.252], [3.145, 9.08, 2.252], [1.573, 0.908, 2.252], [3.145, 3.632, 2.252], [6.291, 5.448, 2.919], [1.573, 8.172, 2.919], [0.0, 0.0, 2.919], [1.573, 2.724, 2.919], [3.145, 5.448, 2.919], [4.718, 8.172, 2.919], [3.145, 10.896, 2.919], [4.718, 2.724, 2.919], [6.292, 5.44, 4.805], [1.571, 8.174, 4.808], [0.004, 0.008, 4.824], [1.569, 2.718, 4.828], [3.149, 5.442, 4.812], [4.722, 8.174, 4.807], [3.141, 10.908, 4.813], [4.724, 2.722, 4.828], [4.726, 6.35, 5.38], [0.0, 9.079, 5.371], [4.712, 0.907, 5.396], [0.0, 3.644, 5.42], [1.569, 6.349, 5.378], [3.146, 9.083, 5.359], [1.576, 0.91, 5.406], [3.146, 3.63, 5.384], [3.147, 9.096, 7.301], [4.736, 6.352, 7.329], [1.565, 6.35, 7.324], [3.126, 3.61, 7.338], [6.29, 9.11, 7.328], [4.712, 0.872, 7.377], [6.31, 3.66, 7.406], [4.715, 2.723, 8.0], [1.574, 0.905, 7.41], [1.587, 8.164, 7.932], [4.704, 8.167, 7.94], [3.152, 5.448, 7.965], [6.285, 10.896, 8.001], [1.573, 2.735, 8.032], [3.146, 10.854, 8.06], [0.005, 5.503, 8.119], [1.472, 8.246, 9.769], [3.152, 5.362, 9.807], [4.823, 8.253, 9.785], [6.328, 10.857, 9.971], [1.566, 2.671, 9.985], [3.102, 10.884, 10.017], [0.011, 5.519, 10.064], [1.566, 0.886, 10.412], [0.007, 9.064, 10.348], [1.726, 6.442, 10.547], [3.105, 3.65, 10.432], [4.596, 6.462, 10.555], [0.034, 3.702, 10.439], [3.136, 8.923, 10.546], [4.713, 0.817, 10.452], [4.722, 2.692, 10.086], [3.126, 7.327, 11.72], [0.749, 3.932, 13.358], [0.747, 7.573, 13.242], [0.727, 0.293, 13.3], [3.964, 2.104, 13.8], [3.971, 5.729, 13.772], [3.954, 9.32, 13.718], [0.126, 2.081, 15.046], [0.17, 5.797, 15.035], [0.15, 9.335, 15.015], [2.529, 3.832, 15.14], [2.515, 7.548, 15.118], [2.524, 0.31, 15.074], [5.075, 3.939, 16.622], [4.961, 7.549, 16.534], [5.056, 0.248, 16.614], [1.928, 2.062, 16.876], [1.971, 5.715, 16.86], [1.955, 9.379, 16.846], [-0.254, 2.094, 18.53], [-0.272, 6.014, 18.363], [-0.274, 9.086, 18.365], [0.984, 4.003, 19.641], [1.198, 7.55, 19.755], [0.982, 0.189, 19.652], [3.746, 2.098, 19.541], [3.946, 5.626, 19.714], [3.943, 9.476, 19.713], [5.196, 3.606, 20.982], [5.196, 7.551, 20.781], [5.191, 0.587, 20.986], [2.91, 3.852, 22.453], [3.009, 7.567, 22.442], [2.892, 0.343, 22.459]]}, "structure_relaxed_in_r2scan": {"lattice_angstrom": [[6.291, 0.0, 0.0], [0.0, 10.896, 0.0], [2.178, -3.561, 38.706]], "species": ["Se", "Se", "Se", "Nb", "Nb", "Nb", "Nb", "Nb", "Nb", "Se", "Se", "Se", "Se", "Se", "Se", "Al", "Al", "Al", "Al", "Al", "Al", "N", "N", "N", "N", "N", "N", "N", "N", "Al", "Al", "Ga", "Ga", "Ga", "Ga", "Ga", "Ga", "Ga", "Ga", "N", "N", "N", "N", "N", "N", "N", "N", "Al", "Al", "Al", "Al", "Al", "Al", "Al", "Al", "N", "N", "N", "N", "N", "N", "N", "N", "Ga", "Ga", "Ga", "Ga", "Ga", "Ga", "Ga", "Ga", "N", "N", "N", "N", "N", "N", "N", "N", "Al", "Al", "Al", "Al", "Al", "Al", "Al", "Al", "N", "N", "N", "N", "N", "N", "N", "N", "Ga", "Ga", "Ga", "Ga", "Ga", "Ga", "Ga", "Ga", "N", "N", "N", "N", "N", "N", "N", "N", "Al", "Al", "Al", "Al", "Al", "Al", "Al", "Al", "N", "N", "N", "N", "N", "N", "N", "N", "Ga", "Ga", "Ga", "Ga", "Ga", "Ga", "Ga", "N", "Ga", "N", "N", "N", "N", "N", "N", "N", "Al", "Al", "Al", "Al", "Al", "Al", "Al", "N", "N", "N", "N", "N", "N", "N", "N", "Nb", "Nb", "Se", "Se", "Se", "Se", "Se", "Se", "Nb", "Nb", "Nb", "Nb", "Nb", "Nb", "Se", "Se", "Se", "Se", "Se", "Se", "Nb", "Nb", "Nb", "Se", "Se", "Se", "Se", "Se", "Se", "Nb", "Nb", "Nb", "Se", "Se", "Se"], "cartesian_positions_angstrom": [[4.093, 5.476, -15.785], [4.01, 1.819, -15.846], [3.978, 9.084, -15.845], [0.241, 9.074, -14.472], [0.268, 1.841, -14.419], [2.59, 3.66, -14.398], [2.562, 7.254, -14.347], [0.248, 5.478, -14.336], [2.598, 0.02, -14.334], [5.039, 3.585, -12.89], [5.083, 7.397, -12.907], [5.253, 10.857, -12.86], [2.149, 5.383, -12.578], [2.081, 1.93, -12.611], [1.906, 9.051, -12.603], [4.744, 2.803, -10.547], [6.194, -0.017, -10.548], [4.768, 8.109, -10.542], [1.611, 2.662, -10.374], [3.093, 5.444, -10.361], [1.597, 8.242, -10.356], [6.269, 9.083, -9.906], [4.673, 0.975, -9.949], [3.158, 3.628, -9.876], [0.058, 3.639, -9.928], [4.723, 6.296, -9.934], [1.52, 0.822, -9.902], [3.234, 9.083, -9.9], [1.54, 6.422, -9.858], [3.136, 10.892, -10.531], [0.039, 5.443, -10.576], [6.275, 9.088, -7.933], [3.159, 3.622, -7.908], [4.703, 0.933, -7.963], [4.729, 6.338, -7.943], [1.554, 0.862, -7.93], [3.189, 9.086, -7.926], [0.017, 3.638, -7.942], [1.552, 6.378, -7.896], [3.152, 0.004, -7.284], [6.29, 5.441, -7.27], [1.578, 2.7, -7.299], [1.582, 8.205, -7.288], [3.14, 5.452, -7.29], [6.256, 10.897, -7.281], [4.739, 2.734, -7.28], [4.732, 8.146, -7.274], [6.29, 5.446, -5.368], [1.576, 8.185, -5.378], [-0.011, 0.003, -5.376], [1.574, 2.717, -5.384], [3.146, 5.45, -5.378], [4.723, 8.166, -5.371], [3.148, 10.9, -5.377], [4.725, 2.725, -5.375], [4.718, 6.353, -4.817], [0.001, 9.083, -4.821], [4.716, 0.914, -4.816], [0.007, 3.631, -4.82], [1.574, 6.364, -4.827], [3.152, 9.084, -4.822], [1.57, 0.905, -4.825], [3.146, 3.633, -4.829], [4.718, 6.356, -2.846], [0.0, 9.08, -2.846], [4.718, 0.908, -2.846], [0.0, 3.632, -2.846], [1.573, 6.356, -2.846], [3.145, 9.08, -2.846], [1.573, 0.908, -2.846], [3.145, 3.632, -2.846], [6.291, 5.448, -2.178], [1.573, 8.172, -2.178], [0.0, 0.0, -2.178], [1.573, 2.724, -2.178], [3.145, 5.448, -2.178], [4.718, 8.172, -2.178], [3.145, 10.896, -2.178], [4.718, 2.724, -2.178], [6.291, 5.448, -0.286], [1.573, 8.172, -0.286], [0.0, 0.0, -0.286], [1.573, 2.724, -0.286], [3.145, 5.448, -0.286], [4.718, 8.172, -0.286], [3.145, 10.896, -0.286], [4.718, 2.724, -0.286], [4.718, 6.356, 0.286], [0.0, 9.08, 0.286], [4.718, 0.908, 0.286], [0.0, 3.632, 0.286], [1.573, 6.356, 0.286], [3.145, 9.08, 0.286], [1.573, 0.908, 0.286], [3.145, 3.632, 0.286], [4.718, 6.356, 2.252], [0.0, 9.08, 2.252], [4.718, 0.908, 2.252], [0.0, 3.632, 2.252], [1.573, 6.356, 2.252], [3.145, 9.08, 2.252], [1.573, 0.908, 2.252], [3.145, 3.632, 2.252], [6.291, 5.448, 2.919], [1.573, 8.172, 2.919], [0.0, 0.0, 2.919], [1.573, 2.724, 2.919], [3.145, 5.448, 2.919], [4.718, 8.172, 2.919], [3.145, 10.896, 2.919], [4.718, 2.724, 2.919], [6.292, 5.441, 4.814], [1.571, 8.173, 4.817], [0.004, 0.01, 4.837], [1.57, 2.72, 4.841], [3.148, 5.443, 4.821], [4.723, 8.175, 4.816], [3.144, 10.91, 4.823], [4.722, 2.724, 4.836], [4.726, 6.352, 5.372], [0.002, 9.08, 5.362], [4.715, 0.913, 5.388], [-0.001, 3.646, 5.412], [1.57, 6.349, 5.372], [3.147, 9.084, 5.345], [1.579, 0.912, 5.396], [3.148, 3.634, 5.381], [3.15, 9.097, 7.298], [4.738, 6.353, 7.333], [1.566, 6.348, 7.333], [3.133, 3.61, 7.352], [6.292, 9.107, 7.335], [4.715, 0.877, 7.385], [6.307, 3.661, 7.417], [4.72, 2.722, 8.015], [1.579, 0.905, 7.418], [1.593, 8.164, 7.921], [4.704, 8.167, 7.928], [3.156, 5.45, 7.963], [6.289, 10.895, 7.983], [1.574, 2.738, 8.016], [3.152, 10.853, 8.041], [0.005, 5.502, 8.111], [1.488, 8.237, 9.776], [3.151, 5.382, 9.821], [4.806, 8.251, 9.788], [6.34, 10.857, 9.968], [1.568, 2.669, 9.98], [3.098, 10.874, 10.019], [0.012, 5.523, 10.078], [1.57, 0.893, 10.379], [0.009, 9.061, 10.318], [1.714, 6.44, 10.543], [3.112, 3.649, 10.388], [4.605, 6.467, 10.568], [0.035, 3.7, 10.41], [3.136, 8.926, 10.535], [4.718, 0.812, 10.403], [4.725, 2.69, 10.11], [3.135, 7.327, 11.747], [0.836, 3.797, 13.462], [0.731, 7.379, 13.229], [0.803, 0.025, 13.448], [4.088, 1.908, 13.759], [3.956, 5.561, 13.716], [3.942, 9.131, 13.711], [0.241, 1.914, 15.085], [0.053, 5.752, 15.083], [0.057, 8.96, 15.092], [2.685, 3.54, 15.146], [2.496, 7.347, 15.102], [2.675, 0.25, 15.116], [5.119, 3.762, 16.64], [4.922, 7.352, 16.651], [5.112, 0.048, 16.637], [2.006, 1.885, 16.95], [1.931, 5.521, 16.826], [1.937, 9.187, 16.823], [-0.204, 1.888, 18.586], [-0.276, 5.82, 18.46], [-0.273, 8.892, 18.457], [1.024, 3.806, 19.703], [1.176, 7.352, 19.835], [1.028, -0.007, 19.724], [3.809, 1.897, 19.587], [3.936, 5.434, 19.78], [3.935, 9.269, 19.775], [5.224, 3.392, 21.04], [5.182, 7.355, 20.866], [5.217, 0.411, 21.046], [2.953, 3.654, 22.527], [3.026, 7.37, 22.531], [2.922, 0.13, 22.543]]}}], "notes_on_the_results": {"notes": ["in cell 1 one or more of the contact's atoms have at least four N neighbours, as in their nitride, which the mixed layer's thickness can miss; the barrier is that of this reacted interface", "the search could add or remove atoms at the chemical potentials given, as if from a reservoir, and the interface energy includes what that gained; had the two crystals been their only source, with pure elements left over or the alloy's proportions shifted, the same cells would give 1.62 J/m², or less if those elements reacted in turn"]}, "run_times": ["structure search with the learned potential PET-MAD (193 atoms): 1,202 s on 16 vCPUs (AMD EPYC).", "r²SCAN relaxation in our DFT code (193 atoms): 838 s on 16 vCPUs (Intel Xeon).", "r²SCAN single point in our DFT code (193 atoms): 1,497 s on 16 vCPUs (Intel Xeon)."]}